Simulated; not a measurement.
{"property": "capture of carriers at a defect's level", "host": "wurtzite ZnO", "formula": "ZnO", "space_group": "P6_3mc", "defect": "N on a site of O next to S on a site of O", "symbol": "N_O–S_O", "level": "(+1/0)", "method": "Every value is calculated by DFT, and not measured, in our plane-wave PAW DFT code. Each is under its method's name: the screened hybrid HSE06; DD-r²SCAN, which is r²SCAN with a share of 1/ε∞ = 0.229 of unscreened exact exchange; the middle-range hybrid HISS; or plain r²SCAN, whose gap is too narrow. The cell has 140 sites, on r²SCAN's lattice, with one mean-value k-point and smooth cutoffs centred on 510 eV (HSE06 and HISS) and 540 eV (DD-r²SCAN and r²SCAN). Each charge's start came from a search of many sites, shapes and spins in r²SCAN and HSE06, on an earlier build. HSE06 relaxed those starts. To find two states that a downhill path joins, one charge's structure is then given the other charge and relaxed. Each method relaxed both states at those spins, and followed each along the line through the minima, with closed shells kept unpolarised. Lower electronic states were searched for at both minima's structures, and not at the other points. The points take a looser SCF tolerance than the default, which moved a test's energy by under 0.2 meV. Where the carrier leaves its orbital on the defect, the difference of the two curves is extended as a straight line. Levels have Kumagai and Oba's correction (Phys. Rev. B 89, 195205), and count from that method's own band edges. The ions beyond the cell are added, as a second vibration that a point charge displaces, to the relaxation energies, Huang–Rhys factors, light, barriers and cross-sections. Cross-sections follow Alkauskas, Yan and Van de Walle (Phys. Rev. B 90, 075202), on each method's anharmonic curves. All take HSE06's electron–phonon coupling with the bands within 26 meV of the edge, uncorrected for the cell's charge, and a point charge's Sommerfeld factor at HSE06's harmonic mean mass. That analysis is by our own code. There is no spin–orbit coupling, dispersion term, vibrational entropy or narrowing of the gap by vibrations.", "lab_check": {"result": "This kind missed most of the marks that were set before it was compared with measurements. Only its levels passed. The figures are HSE06's, mostly for Si, Ge and GaN, and no gate oxide or silicon nitride was checked.", "levels": "Passed in HSE06 and DD-r²SCAN, and missed in the other two. 55 of 57 were found, and missed by 0.13 eV on average (10% of the gap), and by up to 0.67. DD-r²SCAN's missed by 0.13, HISS's by 0.18 and r²SCAN's by 0.28. Differences within a host missed by 0.14 eV, which is 90% of their mean size, though those over 0.2 eV had the right sign in 93% of pairs. The only three in oxides (Ga₂O₃ and ZnO) were all about 0.4 eV too shallow (34 to 71% of their depth). HSE06's gaps of GaN and AlN are 8% too narrow, and the other hybrids' 5 to 16% too wide. Oxides' gaps may be further off.", "relaxation_energies": "Missed. 20 were too large by 0.17 eV on average (53% of the measured mean), as an offset and not a factor, and the other hybrids' were larger still. In GaN about 0.07 eV of that comes from how the measured ones are defined. Changes within a host were good to 28%, and those over 0.1 eV had the right sign in 96% of pairs. Ten phonon energies were 37% too low, largely as they leave out the ions beyond the cell.", "light": "Missed. All 16 energies were too low, by 0.45 eV on average (17%; DD-r²SCAN's missed by 12% and HISS's by 11%) and by up to 1.3 in ZnO, though changes over 0.2 eV within a host all had the right sign. Ten widths in GaN were within 11% on average, but their order was unreliable.", "cross_sections": "Missed badly. 30 of 44 got a value. The 16 that release under three times their relaxation energy were off by a median factor of 10, and by up to 10⁵. The other 14 were off by a median factor of about 6,000, and by up to 10¹⁰ or more, nearly all too low, as were all 7 at attractive centres.", "barriers": "Missed. The cross-sections' own had a value for only 11, which missed by 0.02 eV on average, or as much as their size. Of the 16 classical barriers on the curves, 8 were under 0.1 eV, and the rest were 0.12 to 2.3 eV. So a high barrier or a small cross-section here doesn't show that the real capture is slow."}, "known_error": "A random sample, of 69 levels of 25 defects, was repeated in HSE06 in a cell about twice as large, at one k-point. In gaps over 2 eV the levels moved by 0.3% of the gap on average, the relaxation energies by 1.5% of their mean and the barriers by 5% of theirs. In narrower gaps those were 1.3%, 7% and 27%, the last mostly in a few cases. Cross-sections typically moved under twofold, but at worst by over 10⁵ (in Ge). By the later, fuller set of those repeats, about one in nine distances between the minima, and one in seven Huang–Rhys factors, moved by 10% or more. Searching 26 crossings in all coordinates changed their barriers by about 20% of their mean, and lowered 5 by over 0.1 eV. In a small cell, VASP's HSE06 repeated 172 sums of the two relaxation energies to 0.3% of their mean in the wider gaps, and to 0.5% in the narrower. In one more it ended in another electronic state, and was 55% higher. A barrier that rests on an extended curve is rough. Searching 61 defects again, with three times the random moves, found a lower state at 7 of their 183 stable charges (4%).", "definitions": "Q is the mass-weighted distance along the straight line from the higher charge's minimum (x = 0) to the lower's (x = 1). A charge's relaxation energy is its energy at the other's structure above its own minimum. Its phonon energy is from the cell's curvature along Q about that minimum, and its Huang–Rhys factor counts the phonons in its relaxation. A barrier on the curves is the least classical energy at which the two states meet, with the carrier at its band's edge. Tunnelling or a crossing off the line can make a real activation energy far lower, and a repulsive centre's field adds to it. Marcus's is (released − λ)²/4λ, for the mean relaxation energy λ, where the two are within twofold. A capture is inverted if it releases more than the final charge's relaxation energy. Light's energies are vertical ones, between the level and that band's edge. They're given where they lie in the gap and both charges keep the carrier on the defect, and don't show that it glows. A width is at half height, for a Gaussian. It takes one vibration along the line for all those in the cell, and so is narrower than they would give wherever soft and stiff ones both take part. A cross-section is for direct capture by many phonons alone, into one final structure, and is the coefficient over √(3kT/m), with the density-of-states mass. It leaves out capture through excited or hydrogen-like states, other vibrations, Auger capture and light, so a real one can be far larger. The carrier is taken to be in its band, though many oxides trap holes by themselves. A host's atom between the sites, with an empty site beside it, has sometimes just swung aside by about 1 Å, with its bonds whole. A small v is a vacancy.", "notes_with_values_in_HSE06_unless_they_name_another_method": ["Some of these results are doubtful; see the notes after them."], "band_gap_eV": {"HSE06": 2.54, "DD-r²SCAN": 3.35, "HISS": 3.46, "r²SCAN": 1.26}, "level_above_valence_band_eV": {"HSE06": 0.74, "DD-r²SCAN": 0.95, "HISS": 1.08, "r²SCAN": -0.39}, "distance_between_the_minima_u½Å": {"HSE06": 7.86, "DD-r²SCAN": 7.77, "HISS": 7.87, "r²SCAN": 8.04}, "longest_move_of_an_atom_Å": {"HSE06": 0.76, "DD-r²SCAN": 0.78, "HISS": 0.8, "r²SCAN": 0.74}, "part_of_each_relaxation_energy_from_ions_beyond_the_cell_eV": 0.21, "states": [{"charge": 1, "net_spin_μB": 0, "structure_in_HSE06": "One N lies 0.48 Å from a 4-fold site of O, with 1 S at 1.85 Å and 4 Zn at 2.05 to 2.14 Å. One S lies 0.89 Å from a 4-fold site of O, with 1 N at 1.85 Å and 4 Zn at 2.26 to 2.68 Å. Those two atoms are 1.85 Å apart.", "relaxation_energy_eV": {"HSE06": 1.19, "DD-r²SCAN": 1.23, "HISS": 1.55}, "phonon_energy_meV": {"HSE06": 39, "DD-r²SCAN": 38, "HISS": 43}, "Huang_Rhys_factor": {"HSE06": 28.0, "DD-r²SCAN": 30.0, "HISS": 34.0}}, {"charge": 0, "net_spin_μB": 1, "structure_in_HSE06": "One N lies on a 4-fold site of O, with 4 Zn at 1.97 to 1.98 Å. One S lies on a 4-fold site of O, with 4 Zn at 2.25 to 2.28 Å. Those two atoms are 3.15 Å apart.", "relaxation_is_a_rough_one_from_an_extended_curve_in": "HSE06, DD-r²SCAN and HISS", "relaxation_energy_eV": {"HSE06": 2.91, "DD-r²SCAN": 3.29, "HISS": 3.54}, "phonon_energy_meV": {"HSE06": 25, "DD-r²SCAN": 26, "HISS": 28}, "Huang_Rhys_factor": {"HSE06": 110.0, "DD-r²SCAN": 120.0, "HISS": 120.0}}], "electron_capture": {"reaction": "N_O–S_O(+1) + e⁻ → N_O–S_O(0)", "centre": "attractive", "energy_released_eV": {"HSE06": 1.8, "DD-r²SCAN": 2.4, "HISS": 2.38, "r²SCAN": 1.65}, "no_cross_section": "No usable electron–phonon coupling was obtained."}, "hole_capture": {"reaction": "N_O–S_O(0) + h⁺ → N_O–S_O(+1)", "centre": "neutral", "energy_released_eV": {"HSE06": 0.74, "DD-r²SCAN": 0.95, "HISS": 1.08, "r²SCAN": -0.39}, "barrier_on_the_curves_eV": {"DD-r²SCAN": 0.07}, "no_cross_section": "No usable electron–phonon coupling was obtained."}, "agreement_between_methods": {"the_level_lies": {"in the gap's lower half": "HSE06, DD-r²SCAN and HISS", "outside the gap": "r²SCAN"}, "the_lower_barrier_on_the_curves_is": {"the hole's": "HSE06, DD-r²SCAN and HISS"}, "the_electron's_capture_is": {"not inverted": "HSE06, DD-r²SCAN and HISS"}, "the_hole's_capture_is": {"not inverted": "HSE06, DD-r²SCAN and HISS"}, "range_of_λ_among_the_hybrids_as_percent_of_its_mean": 21}, "atoms_in_HSE06": {"orbital_that_takes_the_carrier": "By Löwdin's projections at x = 0.43 and one k-point, which can make like atoms differ, it has 45% on N1 (mostly p) and 31% on S1 (mostly p), and 2% on the half of the atoms that is furthest from the defect.", "bonds_and_near_distances_that_change_most_Å_from_+1_to_0": ["N1–S1 1.846 → 3.146", "Zn7–S1 3.076 → 2.284", "Zn1–S1 2.678 → 3.169", "Zn4–N1 2.136 → 1.982", "Zn3–N1 2.100 → 1.971", "Zn2–N1 2.100 → 1.974"], "columns": "atom | place at x = 0, in Å from the defect's middle | move to x = 1, in Å | moments at x = 0 and 1, in μB | Bader charges likewise", "nearest_atoms": ["N1 | 0.00 0.55 0.74 | 0.00 0.30 0.45 | 0.00 0.60 | -1.30 -1.24", "S1 | 0.00 -0.55 -0.74 | 0.00 -0.38 -0.67 | 0.00 0.10 | -0.41 -0.96", "Zn1 | 0.00 -1.16 1.86 | 0.00 0.13 -0.10 | 0.00 0.03 | 1.28 1.27", "Zn2 | -1.59 1.62 1.60 | -0.09 0.13 0.12 | 0.00 0.05 | 1.27 1.27", "Zn3 | 1.59 1.62 1.60 | 0.09 0.13 0.12 | 0.00 0.05 | 1.27 1.27", "Zn4 | 0.00 1.68 -1.07 | 0.00 -0.44 0.31 | 0.00 0.06 | 1.22 1.19", "Zn5 | 1.81 -2.01 -0.67 | 0.01 -0.05 -0.07 | 0.00 0.00 | 1.23 1.22", "Zn6 | -1.81 -2.01 -0.67 | -0.01 -0.05 -0.07 | 0.00 0.00 | 1.23 1.22", "Zn7 | 0.00 -0.94 -3.79 | 0.00 -0.05 0.10 | 0.00 0.01 | 1.27 1.23"]}, "curves_in_HSE06": {"columns": "x | Q in u½Å | the cell's energy in eV above its own minimum, of N_O–S_O(+1) | of N_O–S_O(0). Brackets mark a point that the curve leaves out, as one charge's electrons are changing their state there or before it, and a dash one that wasn't obtained.", "points": ["-0.34 | -2.70 | 2.686 | (4.922)", "-0.28 | -2.19 | 1.460 | (3.702)", "-0.20 | -1.59 | 0.618 | (2.866)", "-0.17 | -1.30 | 0.375 | (2.625)", "0.00 | 0.00 | 0.000 | (2.253)", "0.14 | 1.12 | 0.126 | 2.141", "0.29 | 2.25 | 0.356 | 1.587", "0.43 | 3.37 | 0.569 | 1.067", "0.57 | 4.49 | 0.721 | 0.637", "0.71 | 5.62 | 0.814 | 0.304", "0.86 | 6.74 | 0.882 | 0.082", "1.00 | 7.86 | 0.982 | 0.000", "1.19 | 9.36 | 1.285 | 0.181", "1.34 | 10.53 | (1.770) | 0.638", "1.48 | 11.66 | (2.562) | 1.442", "1.62 | 12.74 | (3.733) | 2.619"]}, "host_crystal": {"primitive_cell_Å": ["3.2354 0.0000 0.0000", "-1.6177 2.8020 0.0000", "0.0000 0.0000 5.2115"], "supercell_matrix": [[2, 4, -1], [1, -3, -1], [-4, -3, -1]], "nearest_image_Å": 12.4, "means_over_directions_in_r²SCAN": {"optical_permittivity": 4.36, "static_permittivity": 9.08, "mean_longitudinal_optical_phonon_meV": 70}, "masses_of_one_band_and_valley_in_HSE06": {"electron": {"density_of_states": 0.25, "harmonic_mean": 0.25}, "hole": {"density_of_states": 1.7, "harmonic_mean": 0.7}}}, "notes_on_the_results": {"notes_with_values_in_HSE06_unless_they_name_another_method": ["This N_O–S_O(+1) lies 0.21 eV above the lowest that was found at that charge, and so is metastable. The level between the two charges' lowest states is at 0.95 eV from the valence band's edge.", "At the other charge's structure N_O–S_O(+1) has a lower electronic state than the one whose values are given: by 0.14 eV in HSE06 (net spin 0 μB), 0.43 eV in DD-r²SCAN (net spin 2 μB) and 0.49 eV in HISS (net spin 2 μB).", "In HSE06, DD-r²SCAN and HISS an atom moves by over 0.6 Å, so one straight vibration describes the change only roughly.", "In r²SCAN the level lies outside the gap, so one of the two charges would give up its carrier to a band.", "In r²SCAN the two states didn't keep one localised orbital and their own minima along the line, so there are no curves."]}, "run_times": ["HSE06 relaxation and search for lower electronic states in our DFT code, 4 runs (140 atoms): 20 to 31 s each on one H100.", "HSE06 in our DFT code: both charges' relaxations, the points of both curves, and the searches for lower electronic states (140 atoms): 227 s on one H100.", "HSE06 relaxation of the perfect supercell, and band edges in the primitive cell, in our DFT code (140 atoms): 13 s on one H200.", "DD-r²SCAN in our DFT code: both charges' relaxations, the points of both curves, and the searches for lower electronic states (140 atoms): 353 s on one H100.", "DD-r²SCAN relaxation of the perfect supercell, and band edges in the primitive cell, in our DFT code (140 atoms): 17 s on one H200.", "HISS in our DFT code: both charges' relaxations, the points of both curves, and the searches for lower electronic states (140 atoms): 416 s on one H100.", "HISS relaxation of the perfect supercell, and band edges in the primitive cell, in our DFT code (140 atoms): 26 s on one H200.", "r²SCAN in our DFT code: both charges' relaxations, the points of both curves, and the searches for lower electronic states (140 atoms): 951 s on 32 vCPUs (AMD EPYC 9755).", "r²SCAN relaxation of the perfect supercell, and band edges in the primitive cell, in our DFT code (140 atoms): 12 s on 32 vCPUs (AMD EPYC)."]}